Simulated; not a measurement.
{"formula": "Y2NiSn", "space_group": "P2_1/m", "property": "optical response and colour of a metal", "method": {"name": "r²SCAN", "program": "dft", "known_error": "In our tests on 21 metals, its reflectance near 633 nm missed the measured one by 4 percentage points in the median, but by 19 to 28 in copper, TiN and AuAl₂, and in an earlier test by 38 in VN."}, "notes": ["The spectrum is that of independent particles, without local fields or spin–orbit coupling. The free electrons' damping isn't calculated, but taken as 0.1 eV. The transitions between bands are smeared by 0.1 eV, and their lifetimes, which would smooth peaks and dips, are left out.", "A reflectance is a flat surface's at normal incidence, and the colour is that of its mirror reflection in daylight. They and ε are means over polarisations. The film is free-standing and has that mean ε, and the sunlight is AM1.5G. The sphere is far smaller than the wavelength, and a value for a range is a mean over photon energy.", "The lowest plasmon is taken as the first energy at which ε₁ rises through zero with an ε₂ under 2, or under 5 if that zero is sharp. The strongest peak of energy loss can lie far higher. Over 8 eV ε₁ often grazes zero, so the plasmon can be many eV wide, and another zero could have counted. Its energy hasn't been tested against measurement."], "values": {"unscreened_plasma_energy_of_free_electrons_eV": 2.39, "least_unscreened_plasma_energy_over_polarisations_eV": 1.28, "polarisation_of_plasmon_and_onset": "in the direction in which the crystal conducts best", "lowest_plasmon_eV": 13.63, "interband_onset_eV": null, "reflectance_percent": {"450 nm": 42, "550 nm": 52, "633 nm": 54, "650 nm": 53}, "permittivity_at_633_nm": {"ε1": -0.94, "ε2": 19}, "interband_ε2": {"0.5 eV": 29, "0.75 eV": 31, "1 eV": 36, "1.25 eV": 27, "1.5 eV": 20, "2 eV": 19, "3 eV": 9.1, "5 eV": 9.4}, "plasmonic_quality_−ε1/ε2_at_633_nm": 0.05, "colour_CIELAB": {"L*": 77, "a*": -1, "b*": 10, "C*": 10}, "sunlight_absorbed_by_an_opaque_piece_percent": 47, "daylight_through_a_10_nm_film_percent": 30, "width_of_hyperbolic_range_eV": 0.0, "absorption_of_a_small_sphere_in_water_um2_per_um3": {"400 to 700 nm": 21, "700 to 1350 nm": 5.8}, "mean_interband_ε2_from_800_to_2500_nm": 29}, "structure": {"cell": {"a": 6.071, "b": 4.185, "c": 8.124, "beta": 110.81}, "sites": [["Y", "2e", 0.2102, 0.25, 0.4518], ["Y", "2e", 0.2228, 0.25, 0.9], ["Ni", "2e", 0.6529, 0.25, 0.2908], ["Sn", "2e", 0.663, 0.25, 0.7909]], "relaxed_in": "r²SCAN", "starting_structure": "a guess, made by putting other elements into a known structure and scaling its cell"}, "ground_state": {"method": "r²SCAN", "program": "dft", "energy_above_hull_meV_per_atom": 74, "magnetic_order": "none"}, "notes_on_the_results": {"notes": ["The free electrons' plasma energy is 2.39 eV (2.8 along b, 2.8 along c and 1.3 perpendicular to the bc plane). The plasmon is given for light polarised in the direction in which the crystal conducts best. That polarisation's ε₁ first rises through zero at 0.46 eV, but with an ε₂ of 21 that is too damped to count as a plasmon. The lowest zero that is sharp, or has little loss, is the plasmon at 13.63 eV.", "Up to 8 eV, the mean ε₂ of the transitions between bands has local peaks of 37 at 1.0 eV and 9.3 at 5.0 eV. For light polarised in the direction in which the crystal conducts best, the ε₂ of the transitions between bands is already over 1 at 0.3 eV, the lowest energy that is looked at, so no onset is given. A clear window, in which it stays under 1 just above the plasmon, is looked for only where the plasmon lies under 5 eV.", "At 633 nm, by axis, ε is −3.5 + 21i nearly perpendicular to the bc plane, 0.19 + 17i at 5° from c and 0.47 + 19i along b. Depending on the polarisation, the reflectance runs from 51 to 58%, a contrast of 7 points.", "The absorption of a small sphere of it in water has no strong, clear peak between 0.5 and 5 eV, but rises to 47 μm² per μm³ by 5 eV. The sphere's plasmon needs ε₁ near −3.5 and a small ε₂.", "From 0.3 eV, the lowest energy that is looked at, to 1.59 eV, ε₁ is negative for one polarisation and positive for another, and that is the widest of several such stretches. But to count as hyperbolic it has to be larger in size than ε₂ in both, and no such range is 0.05 eV wide. Within that stretch it comes nearest at 0.33 eV, where ε is −36 + 35i along b and 21 + 21i nearly perpendicular to the bc plane."]}, "run_times": {"this_property": ["r²SCAN single point with independent-particle optics (8 atoms, 324 k-points, 140 bands, k·p interpolation between the k-points): 2.6 min on 4 vCPUs (AMD EPYC)."]}}